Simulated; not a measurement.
{"material": "amorphous Ge₄₉Te₃₂Se₁₉", "family": "infrared chalcogenide glasses", "design": {"base": "Ge", "second": "Te", "second_percent": 32, "third": "Se", "third_percent": 19, "fourth": null, "fourth_percent": 0}, "nominal_atomic_percent": {"Ge": 49.0, "Se": 19.0, "Te": 32.0}, "method": "One cell of this glass, which learned potentials quenched from the melt and DFT then relaxed. One cell's values scatter about the glass's. The melts were cooled under a load, which was chosen to bring six trial glasses near their measured densities. So fast a quench leaves more disorder than a real glass has, and the composition may really crystallise or unmix. VASP then calculated the cells in r²SCAN+rVV10 at one k-point, without spin. A cell counts as relaxed if no force is over 0.15 eV/Å. A learned potential proposes how the ions follow a strain or a field, and directions in which it slides are pinned. That can leave one cell's modulus a fifth too high. The moduli are Voigt's averages, an upper bound. Neighbours are counted within 0.4 Å of the sum of their covalent radii but not across four-membered rings, and their means are over the atoms. The mean bond length averages each kind of bond's median. The formation energy is from the elements' crystals and molecules, whose runs had their own cutoff and k-meshes, with no correction. The electrons' responses are plain r²SCAN's. The spectrum is of independent electrons on a finer mesh, with the empty bands raised by HSE06's shift. Tauc's line is fitted where α is 100,000 to 400,000 per cm. The index is at 1550 nm, from that spectrum alone. The index leaves out the defects' absorption, below the Tauc gap or under 0.25 eV in r²SCAN. A nearly gapless cell's index can be a fifth from the others'.", "check_against_measurements": {"summary": "Against measurements on chalcogenide films and glasses, this method's mean error, and its root-mean-square error in a change, were: density 3% low and 4% (32 cases, and 1 with no value); Young's modulus 14% low and 20% (32 cases); index 7% high and 11% (18 cases); dielectric constant κ 4% high and 24% (8 cases, and 2 with no value); Tauc gap 22% low and 29% (27 cases). Over amorphous materials of all sorts, they were 1% high and 2% for 50 bond lengths, and 1% high and 13% for 53 coordination numbers. Between like materials the Tauc gap did no better than predicting no change. There were too few cases to judge dielectric constant κ. No formation energy or thermal conductivity was compared.", "properties": {"density": {"bar": "met", "least_change_taken_as_resolved": "10%"}, "Young's modulus": {"bar": "missed, with an error in a change of 20%, against a bar of 13% and 44% for predicting no change", "least_change_taken_as_resolved": "22%"}, "refractive index": {"bar": "missed, with an error in a change of 11%, against a bar of 3.5% and 22% for predicting no change", "least_change_taken_as_resolved": "13%"}, "mean bond length": {"bar": "missed, with an error in a change of 2.7% among films, against a bar of 2% and 22% for predicting no change", "least_change_taken_as_resolved": "4%"}, "mean coordination number": {"bar": "missed, with an error in a change of 13% (15% among films), against a bar of 10% and 69% for predicting no change", "least_change_taken_as_resolved": "17%"}}, "failed": {"Tauc gap, between like materials": "an error in a change of 29%, against a bar of 9% and 24% for predicting no change"}}, "atoms_in_the_cell": {"Ge": 49, "Se": 19, "Te": 32}, "density_g_per_cm3": 5.329, "youngs_modulus_gpa": 28.369, "mean_coordination": 2.98, "mean_bond_length_angstrom": 2.645, "formation_energy_ev_per_atom": 0.008, "refractive_index": 4.268, "bulk_modulus_gpa": 21.151, "shear_modulus_gpa": 11.112, "hse06_gap_between_levels_at_gamma_ev": 0.278, "failures": ["It gave no response to a field. Its gap in r²SCAN is under 0.25 eV, which is too narrow for a finite field."], "structure_from_the_learned_potential": {"cubic_cell_side_angstrom": 14.179, "positions_angstrom": {"Ge": [[5.829, 2.186, 7.28], [10.622, 10.236, 7.64], [8.616, 1.849, 9.845], [0.924, 3.896, 6.608], [6.919, 9.203, 8.458], [5.615, 6.81, 3.933], [2.35, 10.767, 7.274], [10.863, 11.353, 4.153], [11.808, 11.502, 9.457], [0.953, 11.528, 11.555], [0.673, 10.818, 0.797], [3.351, 4.611, 10.845], [0.573, 0.58, 13.895], [0.388, 10.629, 4.35], [9.298, 13.241, 12.222], [5.964, 8.74, 0.591], [11.612, 4.238, 4.958], [12.338, 4.433, 0.096], [0.164, 7.561, 12.729], [13.508, 3.092, 8.36], [9.484, 7.671, 3.686], [5.595, 3.8, 13.631], [0.005, 10.718, 9.382], [5.784, 11.289, 0.372], [4.51, 3.732, 5.713], [0.67, 6.976, 8.925], [13.929, 1.005, 9.838], [7.89, 3.953, 4.407], [10.559, 0.862, 13.496], [4.146, 13.006, 13.684], [5.376, 4.172, 1.973], [0.473, 0.191, 5.764], [3.438, 0.571, 8.672], [7.35, 0.806, 1.32], [5.554, 8.027, 12.309], [7.519, 5.309, 9.441], [2.906, 12.993, 11.564], [4.611, 9.228, 3.239], [11.887, 8.195, 6.419], [10.339, 13.797, 6.63], [9.322, 6.072, 0.098], [13.461, 7.147, 2.147], [8.266, 11.347, 4.681], [10.466, 3.405, 2.919], [10.434, 4.078, 11.105], [2.228, 7.472, 5.32], [8.981, 8.813, 11.702], [11.271, 0.294, 1.7], [4.075, 7.015, 10.543]], "Se": [[0.587, 9.083, 6.386], [11.673, 8.99, 4.031], [4.982, 0.026, 6.816], [2.537, 8.554, 9.621], [4.275, 12.678, 9.708], [3.502, 4.819, 13.28], [3.681, 5.445, 3.101], [1.045, 13.822, 8.153], [7.317, 5.652, 2.421], [13.607, 12.716, 12.968], [12.26, 12.139, 5.949], [5.717, 6.929, 8.741], [11.12, 5.799, 1.986], [7.781, 13.737, 10.511], [11.183, 6.098, 12.545], [2.012, 2.169, 5.404], [8.748, 11.745, 7.165], [6.419, 5.364, 5.899], [7.876, 8.939, 5.049]], "Te": [[8.437, 2.025, 7.038], [9.483, 0.526, 3.551], [6.653, 10.139, 11.12], [8.218, 12.42, 0.347], [2.905, 5.413, 7.339], [12.882, 2.268, 2.206], [10.728, 11.031, 11.855], [8.691, 8.758, 0.57], [8.813, 2.681, 14.055], [5.846, 2.137, 3.585], [13.91, 5.505, 4.889], [6.027, 2.918, 9.918], [11.785, 4.97, 8.933], [12.326, 2.331, 12.186], [12.104, 12.041, 1.911], [1.888, 8.977, 2.669], [11.351, 14.072, 9.231], [2.108, 1.297, 11.714], [2.339, 12.398, 5.016], [2.164, 9.658, 12.994], [0.727, 5.036, 10.834], [12.991, 8.516, 10.299], [5.41, 11.774, 2.912], [12.663, 8.907, 0.243], [9.358, 8.167, 8.992], [7.291, 6.026, 12.09], [12.144, 2.058, 6.313], [9.94, 6.032, 5.958], [5.546, 1.003, 13.36], [4.315, 9.136, 6.0], [0.618, 5.43, 0.546], [2.362, 13.382, 1.322]]}}, "structure_relaxed_by_dft": {"cubic_cell_side_angstrom": 14.176, "positions_angstrom": {"Ge": [[5.871, 2.249, 7.325], [10.644, 10.208, 7.647], [8.628, 1.869, 9.895], [0.891, 3.944, 6.568], [6.868, 9.255, 8.56], [5.547, 6.837, 3.682], [2.338, 10.63, 7.476], [10.881, 11.299, 4.213], [11.825, 11.505, 9.443], [0.887, 11.508, 11.539], [0.665, 10.875, 0.775], [3.283, 4.49, 10.72], [0.581, 0.61, 13.911], [0.428, 10.645, 4.428], [9.267, 13.251, 12.113], [5.988, 8.767, 0.648], [11.487, 4.237, 4.964], [12.33, 4.387, 0.112], [0.401, 7.548, 12.725], [13.499, 3.116, 8.329], [9.413, 7.702, 3.721], [5.622, 3.723, 13.525], [0.026, 10.74, 9.313], [5.802, 11.3, 0.402], [4.478, 3.652, 5.739], [0.774, 7.029, 8.958], [13.996, 1.073, 9.814], [7.886, 4.139, 4.427], [10.568, 0.85, 13.402], [4.082, 12.913, 13.706], [5.313, 4.089, 1.891], [0.578, 0.142, 5.756], [3.541, 0.505, 8.763], [7.258, 0.782, 1.273], [5.47, 7.876, 12.425], [7.595, 5.261, 9.512], [2.86, 12.937, 11.551], [4.553, 9.334, 3.198], [11.91, 8.139, 6.399], [10.388, 13.822, 6.676], [9.395, 6.028, 0.144], [13.424, 7.19, 2.003], [8.304, 11.442, 4.717], [10.345, 3.256, 2.922], [10.434, 4.153, 11.081], [2.206, 7.448, 5.266], [8.9, 8.801, 11.747], [11.248, 0.215, 1.64], [4.101, 6.889, 10.522]], "Se": [[0.535, 9.002, 6.442], [11.683, 8.941, 4.029], [5.12, 0.042, 6.905], [2.637, 8.564, 9.647], [4.258, 12.514, 9.716], [3.522, 4.785, 13.175], [3.619, 5.535, 2.829], [1.105, 13.816, 8.167], [7.306, 5.588, 2.313], [13.586, 12.75, 12.965], [12.314, 12.16, 5.966], [5.807, 6.903, 8.767], [11.229, 5.783, 2.023], [7.763, 13.721, 10.379], [11.224, 6.135, 12.529], [2.135, 2.245, 5.424], [8.778, 11.753, 7.237], [6.242, 5.504, 5.726], [7.841, 9.043, 5.056]], "Te": [[8.465, 2.263, 7.126], [9.48, 0.565, 3.5], [6.522, 10.069, 11.265], [8.237, 12.487, 0.311], [2.892, 5.465, 7.26], [12.792, 2.255, 2.183], [10.678, 11.022, 11.827], [8.714, 8.725, 0.641], [8.792, 2.64, 14.092], [5.714, 2.165, 3.679], [13.773, 5.538, 4.892], [5.992, 2.954, 9.956], [11.844, 5.046, 8.938], [12.371, 2.376, 12.14], [11.996, 11.91, 1.869], [1.828, 8.997, 2.599], [11.404, 14.098, 9.301], [2.147, 1.296, 11.724], [2.424, 12.331, 5.19], [2.272, 9.747, 13.025], [0.688, 5.152, 10.936], [13.103, 8.514, 10.332], [5.499, 11.825, 2.957], [12.67, 8.863, 0.007], [9.335, 8.231, 9.019], [7.354, 5.999, 12.169], [12.13, 2.08, 6.316], [9.807, 6.003, 6.003], [5.463, 0.935, 13.304], [4.295, 9.094, 5.938], [0.599, 5.356, 0.536], [2.284, 13.306, 1.359]]}}, "run_times": ["melt and quench on a learned NEP in LAMMPS, and an anneal on PET-MAD-S 1.6, 6 runs (100 atoms): 1,117 to 1,456 s each on 4 vCPUs (AMD EPYC).", "r²SCAN+rVV10 relaxation in VASP, 6 runs (100 atoms): 702 to 1,091 s each on 16 vCPUs (AMD EPYC, Intel Xeon).", "r²SCAN response to a field in VASP, with no result, 3 runs: 96 to 152 s each on 16 vCPUs (AMD EPYC).", "r²SCAN+rVV10 elastic constants in VASP, 6 runs (100 atoms): 657 to 1,297 s each on 16 vCPUs (AMD EPYC, Intel Xeon).", "HSE06 levels in VASP, 4 runs (100 atoms): 190 to 298 s each on 16 vCPUs (AMD EPYC, Intel Xeon).", "r²SCAN optical spectrum in VASP, 4 runs (100 atoms): 353 to 760 s each on 16 vCPUs (AMD EPYC, Intel Xeon).", "r²SCAN response to a field in VASP (100 atoms): 2,771 s on 16 vCPUs (AMD EPYC).", "r²SCAN+rVV10 force constants in VASP (100 atoms): 625 s on 16 vCPUs (AMD EPYC)."]}